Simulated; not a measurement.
{"formula": "Ni3Rh4", "space_group": "Immm", "property": "magnetic ground state among collinear orders", "method": {"name": "r²SCAN", "program": "dft", "known_error": "On metals of V to Ni other than oxides and halides in our tests, it told rightly whether a magnet has a net moment or is an antiferromagnet in 82 of 96, made strong magnets' net moments 14% too large on average, and gave moments to 13 of 22 that have no magnetic order. Its competing phases and elements may have used any of our builds. Put on one zero, their energies agreed within 0.13 meV per atom in nine of ten, but about one magnetic run in fifty ended in another state."}, "notes": ["The moments are spins alone, and a site's is that within a sphere whose radius is about 0.4 of its atom's shortest bond.", "A label such as Ni1 counts that element's sites, in the structure's order.", "Moments that are too large can reverse the polarisation's sign, as they do in iron.", "In our tests r²SCAN made most magnetic metals' net moments too large, a few by over half. A weak moment can be several times too large, and even a large one may not be real."], "caution": "Some of these results are doubtful; see the notes after them.", "structure": {"cell": {"a": 2.635, "b": 3.674, "c": 18.327}, "sites": [["Ni", "2a", 0, 0, 0], ["Ni", "4i", 0, 0, 0.1396], ["Rh", "4i", 0, 0, 0.2859], ["Rh", "4i", 0, 0, 0.4286]], "relaxed_in": "r²SCAN", "starting_structure": "a calculated one from the Alexandria database"}, "values": {"magnetic_order": "ferromagnetic", "kind_of_order_is_decided_in_this_method": true, "net_moment_μB_per_formula_unit": 5.96, "magnetisation_T": 0.78, "site_moments_μB": {"Ni1": 1.05, "Ni2": 0.99, "Rh1": 0.69, "Rh2": 0.93}, "spin_polarisation_at_fermi_level_percent": -18, "list_of_orders": [{"order": "parallel spins", "energy_meV_per_magnetic_atom": 0}, {"order": "spins opposed in none of the Ni1–Ni2 pairs at 2.56 Å, none of the Ni2–Rh2 pairs at 2.59 Å, 2/3 of the Rh1–Rh1 pairs at 2.62 Å, none of the Ni1–Ni1 pairs at 3.68 Å and none of the Ni1–Rh1 pairs at 4.53 Å (0.2 to 0.8 μB on Rh)", "energy_meV_per_magnetic_atom": 8.5}, {"order": "spins opposed in none of the Ni1–Ni2 pairs at 2.56 Å, half of the Ni2–Rh2 pairs at 2.59 Å, 1/3 of the Rh1–Rh1 pairs at 2.62 Å, all of the Ni1–Ni1 pairs at 3.68 Å and half of the Ni1–Rh1 pairs at 4.53 Å (0.7 μB on Ni and 0.2 μB on Rh)", "energy_meV_per_magnetic_atom": 31}, {"order": "spins opposed in all of the Ni1–Ni2 pairs at 2.56 Å and none of the Ni1–Ni1 pairs at 3.68 Å (0.6 μB on Ni and 0.1 μB on Rh)", "energy_meV_per_magnetic_atom": 34}]}, "ground_state": {"method": "r²SCAN", "program": "dft", "energy_above_hull_meV_per_atom": 39}, "notes_on_the_results": {"notes": ["By their coarse meshes of k-points, the list's energies can be several meV off.", "The polarisation is averaged over about 0.1 eV, and is negative since it favours the minority spin.", "Another structure of this formula, one from Alexandria in space group Cm, lies 8 meV per atom below the crystal.", "This is the lowest state found from 35 collinear starts. The list's distances and energies, per Ni or Rh atom, are from rougher runs with fewer k-points, on the structure relaxed from parallel spins. With the two compared states relaxed and with the full k-points, the best other state lies 7.6 meV per Ni or Rh atom higher. The list leaves out further states, from +35 up.", "The ground state leaves out spin–orbit coupling, which is strong on Rh, and can change or remove the moments, and with them the order and any gap."]}}